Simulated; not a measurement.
{"formula": "Na3Ca2ZrO6", "space_group": "C2/m", "property": "relaxed structure and formation energy", "method": {"name": "r²SCAN", "program": "dft", "known_error": "On oxides and halides in our tests, it missed measured formation enthalpies by 0.07 eV per atom and volumes by 1% on average. Its competing phases and elements may have used any of our builds. Put on one zero, their energies agreed within 0.13 meV per atom in nine of ten, but about one magnetic run in fifty ended in another state."}, "notes": ["A learned potential took the relaxation's first steps, and DFT finished it. No distortion of lower symmetry was looked for, except any that an order of spins or orbitals brings, so the crystal may be unstable against one.", "The hull is built from a list of measured and predicted phases of these elements, in the same method. Most of those were relaxed by a learned potential and then loosely by DFT, which in a few left the potential's cell as it was.", "In our tests the cohesive energies of 22 transition metals missed by 0.4 eV per atom on average, and a compound carries its elements' errors in proportion.", "The states at the Fermi level are averaged over about 0.1 eV.", "A label such as Na1 counts that element's sites, in the structure's order.", "The formation energy is relative to bcc Na, fcc Ca, ω-Zr (lower in r²SCAN than its usual form) and O₂ molecules.", "Our list of phases has no other structure of this formula, so none was compared.", "r²SCAN can give a metal moments that are too large, or that the real one lacks, and can choose the wrong order."], "caution": "Some of these results are doubtful; see the notes after them.", "values": {"formation_energy_eV_per_atom": -2.605, "energy_above_hull_meV_per_atom": 71, "cohesive_energy_eV_per_atom": 5.12, "band_gap_eV": 0.0, "states_at_fermi_level_per_eV_per_atom": 0.54, "unenhanced_sommerfeld_coefficient_mJ_per_K2_per_mol_of_atoms": 1.28, "density_g_per_cm3": 3.52, "volume_Å3_per_atom": 13.24, "magnetic_order": "ferromagnetic", "kind_of_order_is_decided_in_this_method": false, "net_moment_μB_per_formula_unit": 1.0, "dimensions_of_bonding": 3, "is_polar": false, "nearest_neighbours_Å": {"Zr–O": 2.12, "Ca–O": 2.34, "Na–O": 2.41}, "neighbours": {"Na1": "6 O (4 at 2.41 and 2 at 2.62 Å) [NaO₆ octahedron, angles 79 to 101°]", "Na2": "6 O (2 at 2.42, 2 at 2.43 and 2 at 2.60 Å) [NaO₆ octahedron, angles 79 to 96°]", "Ca": "6 O (4 at 2.34 and 2 at 2.35 Å) [CaO₆ octahedron, angles 77 to 97°]", "Zr": "6 O (2 at 2.12 and 4 at 2.13 Å) [ZrO₆ octahedron]", "O1": "1 Zr at 2.12 Å, 2 Ca at 2.34 Å and 3 Na (2 at 2.43 and 1 at 2.62 Å)", "O2": "1 Zr at 2.13 Å, 2 Ca at 2.34 and 2.35 Å and 3 Na (1 at 2.41, 1 at 2.42 and 1 at 2.60 Å)"}, "shortest_distances_of_other_pairs_Å": {"Na–Ca": 3.33, "Na–Zr": 3.33, "Na–Na": 3.35, "Ca–Zr": 3.35, "Ca–Ca": 3.36}, "lowest_mixture_of_other_formulas": [{"formula": "Na2ZrO3", "space_group": "C2/c", "share_of_atoms": 0.5, "formation_energy_eV_per_atom": -2.808, "structure_is_from": "the Materials Project"}, {"formula": "CaO", "space_group": "Fm-3m", "share_of_atoms": 0.333, "formation_energy_eV_per_atom": -3.219, "structure_is_from": "the Materials Project"}, {"formula": "Na2O2", "space_group": "P-62m", "share_of_atoms": 0.167, "formation_energy_eV_per_atom": -1.196, "structure_is_from": "the Materials Project"}], "energy_above_that_mixture_meV_per_atom": 71}, "structure": {"cell": {"a": 5.82, "b": 10.075, "c": 5.763, "beta": 109.88}, "sites": [["Na", "2a", 0, 0, 0], ["Na", "4g", 0, 0.3326, 0], ["Ca", "4h", 0, 0.1671, 0.5], ["Zr", "2d", 0, 0.5, 0.5], ["O", "4i", 0.2666, 0, 0.7131], ["O", "8j", 0.225, 0.3476, 0.7171]], "relaxed_in": "r²SCAN", "before_relaxation": {"source": "a calculated one from the Alexandria database", "space_group": "C2/m", "cell": {"a": 5.878, "b": 10.174, "c": 5.862, "beta": 109.75}, "sites": [["Na", "2a", 0, 0, 0], ["Na", "4g", 0, 0.334, 0], ["Ca", "4h", 0, 0.1669, 0.5], ["Zr", "2d", 0, 0.5, 0.5], ["O", "4i", 0.2657, 0, 0.7116], ["O", "8j", 0.2248, 0.3473, 0.7161]]}}, "notes_on_the_results": {"notes": ["Through its 6 O, each Na shares edges with 6 Na, 4 Ca and 2 Zr, and corners with 4 Ca and 2 Zr. Through its 6 O, Ca shares edges with 6 Na, 3 Ca and 3 Zr, and corners with 6 Na. Through its 6 O, Zr shares edges with 6 Na and 6 Ca, and corners with 6 Na.", "The magnetic order is undecided, since the lowest states are too close to rank with confidence.", "Its Fermi level lies about 0.2 eV below a gap of about 5.1 eV, with 1 hole between them for every 12 atoms. The crystal's carriers and moments are those of holes in its anions' p bands. A functional without exact exchange spreads such holes too far, and so can a hybrid on the same symmetric structure. A real crystal would probably trap them, on single anions or in bonds between two, and not be a magnetic metal."]}, "run_times": {"relaxation_and_ground_state": ["The learned potential PET-MAD, first guess at the structure, which DFT may not use (12 atoms): 14 s on 4 vCPUs (AMD EPYC).", "r²SCAN single point, 9 runs (12 atoms): from 11 s (5×5×5 k-mesh, light settings) to 41 s (5×5×5 k-mesh, spin-polarised, light settings) on 4 vCPUs (Intel Xeon), summing to 3.5 min.", "r²SCAN single point, 16 runs (spin-polarised): from 7 s (12 atoms, 5×5×5 k-mesh, light settings) to 50 s (24 atoms, 324 k-points) on 16 vCPUs (Intel Xeon), summing to 5.5 min.", "r²SCAN relaxation, 2 runs (spin-polarised, 5 steps): 27 s (12 atoms, 294 k-points) and 49 s (24 atoms, 324 k-points) on 16 vCPUs (Intel Xeon).", "r²SCAN single point with band energies, 3 runs (12 atoms, 648 k-points, spin-polarised): from 18 s (bands at 17 k-points) to 36 s (bands at 21 k-points) on 16 vCPUs, summing to 87 s.", "Together these used 2.4 vCPU-hours."]}}